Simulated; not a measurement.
{"material": "amorphous SiO₂/largely crystalline HfO₂ with an oxide layer of 75% La and 25% P", "family": "dipole layers between amorphous silica and largely crystalline hafnia", "design": {"dopant": "La", "codopant": "P", "share": 25}, "added_cations_1e14_per_cm2": {"La": 5.44, "P": 1.81}, "method": "Learned potentials made this structure. NEP89 quenched the two films, and PET-MAD relaxed them, and then, with every mass set to 25 u, melted the middle of the stack at 5000 K, held it at 3200 K for 4.5 ps, cooled it to 1400 K in 9 ps and then to 100 K, and relaxed it. r²SCAN at 500 eV (PAW, Γ point, dipole correction) then relaxed it for up to 12 steps, towards 0.12 eV/Å. Atoms tagged 0 stayed where the potentials put them, and those tagged 2 moved as one body. The undoped stacks' and crystalline oxides' values were calculated beforehand in the DFT code, with the same PAW files. A threshold shift is the vacuum step of a blank, which is the same stack with a layer of HfO₂, less this stack's. In trials with P alone, no chain of bonds joined the silica to the hafnia in 3 of 16 cells. The shift of such a cell is that of two separate faces with the oxide between them, and not of a bonded gate stack.", "check_against_measurements": "This method missed its check: for six elements, differences between mean shifts were 0.32 V off, where 0.25 was allowed and predicting no change gives 0.44. That supports a large change's direction, and not its size. The other quantities are unchecked. No measured shift was compared for P.", "limits": "There is no silicon channel, gate metal or fixed charge, and the layer was put at the interface by hand. The potentials have no explicit long-range electrostatics. PET-MAD's energies favour large dipoles more than r²SCAN's do, so it probably exaggerates differences between layers. The slab's free faces can set its gap. The melt's height is fixed by an assumed volume for each oxide, which the added thickness mostly repeats.", "note": "This is one small glass. Its step scatters from glass to glass by 0.6 to 1.2 V, depending on the layer, so only the mean of many is a prediction. A state's shares are as the DFT code divides it among the atoms, and another division would give other shares.", "zero_of_the_shifts": "The blank only adds HfO₂ to HfO₂, which should shift nothing, yet its vacuum step lies 0.26 ± 0.05 V from that of the stack with no layer, for an unknown cause. So the zero of these shifts is unsure by about that much, and those from the blank were mostly more negative than the measured ones.", "threshold_shift_of_all_cells_V": {"mean": -0.515, "standard_error": 0.074, "cells": 128, "mean_from_the_stack_with_no_layer": -0.25}, "r2SCAN": {"vacuum_step_hafnia_less_silica_eV": -1.115, "slab_gap_eV": 4.27, "highest_filled_state_shares": {"O": 0.94, "Si": 0.04, "Hf": 0.0, "La": 0.02, "P": 0.0}, "lowest_empty_state_shares": {"O": 0.4, "Si": 0.0, "Hf": 0.56, "La": 0.04, "P": 0.0}, "threshold_shift_V": -0.58, "largest_force_left_eV_per_angstrom": 0.111, "dopants": {"La": {"effective_coordination_number": 5.08, "oxygen_bond_angstrom": 2.41, "share_of_its_oxygens_on_Si": 0.27, "share_of_its_oxygens_on_Hf": 0.62}, "P": {"effective_coordination_number": 3.99, "oxygen_bond_angstrom": 1.544, "share_of_its_oxygens_on_Si": 0.12, "share_of_its_oxygens_on_Hf": 0.5}}, "Si_O_Si_bridges": 44, "oxygens_on_one_Si": 8, "O_O_bonds": 0}, "structure_from_the_learned_potentials": {"cell_angstrom": [10.5, 10.5, 30.0], "elements": "O O O O O Si Si O O O O O O O Si O O Si O O O Si Si Si Si O O Si O O O Si O Si O O O O O O O Si O O O Si O Si O O Si Si O O Si O Si O O Si Si O O O Si O Si O O Si O Si O O O O Hf Hf O Hf Hf O O O O O O O O Hf O O Hf Hf O Hf O Hf Hf O O O Hf O Hf Hf O Hf O Hf O O O O Hf O Hf Hf O Hf O Hf O Hf O O O O O O O O O O O O O O O Hf Hf Hf O O O O O O La O La O O O O La La La O La P O O O O P", "tags": "0001000011000001111000010111010011111001001001101011111011010011100111102112122122111112222121222111112112221121221212221112111222121122212121121111111111111111111111", "positions_angstrom": [[8.595, 2.858, 5.302], [7.49, 2.323, 7.612], [4.572, 2.184, 7.897], [9.68, 4.801, 15.871], [8.938, 7.068, 8.554], [7.246, 3.088, 6.203], [4.482, 1.883, 6.307], [7.182, 4.684, 6.486], [7.48, 3.244, 12.158], [4.992, 0.04, 9.356], [0.291, 10.341, 7.967], [3.583, 8.041, 5.85], [9.866, 8.601, 6.26], [5.073, 6.066, 6.414], [10.054, 2.414, 5.904], [0.113, 4.852, 11.707], [2.551, 6.25, 12.006], [4.957, 1.655, 9.378], [3.769, 2.204, 10.345], [5.875, 2.416, 5.623], [7.478, 7.368, 6.452], [3.532, 6.531, 6.454], [8.811, 2.454, 8.534], [5.507, 7.634, 11.262], [6.568, 6.095, 6.989], [9.217, 3.684, 9.534], [2.826, 9.93, 10.698], [3.781, 2.35, 11.957], [2.935, 6.519, 7.975], [3.404, 4.908, 9.986], [10.207, 0.818, 5.566], [3.209, 9.513, 6.438], [3.625, 3.912, 12.378], [10.185, 8.99, 11.78], [0.714, 10.18, 12.076], [2.629, 1.394, 12.534], [8.992, 1.14, 9.449], [2.65, 5.409, 5.64], [6.499, 6.269, 8.61], [6.33, 2.109, 10.126], [4.184, 0.282, 6.062], [2.167, 3.931, 6.182], [0.79, 5.568, 9.433], [8.343, 9.506, 8.079], [10.048, 2.59, 7.514], [7.728, 6.73, 9.603], [5.21, 1.831, 12.544], [9.527, 10.202, 8.976], [8.618, 5.799, 10.6], [0.786, 3.398, 5.478], [3.744, 5.281, 11.518], [2.312, 10.315, 12.202], [9.689, 9.25, 10.27], [4.469, 8.055, 10.065], [0.982, 6.129, 12.337], [2.064, 4.099, 7.816], [3.822, 9.435, 9.523], [2.838, 9.45, 13.439], [1.741, 9.798, 5.842], [9.969, 4.95, 10.183], [8.673, 8.107, 7.284], [3.147, 9.31, 8.04], [7.011, 7.734, 10.625], [5.459, 8.463, 12.602], [9.356, 9.536, 14.557], [3.262, 2.797, 5.777], [2.335, 5.307, 8.887], [5.159, 6.043, 11.599], [7.324, 0.538, 12.248], [6.714, 1.897, 11.732], [9.146, 8.984, 13.023], [0.245, 10.005, 6.376], [3.862, 2.751, 24.631], [2.022, 1.318, 19.06], [1.988, 4.412, 18.9], [1.42, 2.75, 24.692], [0.808, 2.875, 19.468], [2.57, 4.5, 24.266], [9.07, 8.0, 22.677], [4.489, 9.657, 17.87], [10.481, 6.249, 23.167], [9.11, 9.755, 24.628], [5.022, 6.474, 21.005], [10.185, 6.206, 21.086], [1.655, 6.173, 16.519], [7.2, 1.562, 18.423], [2.345, 6.27, 20.75], [9.11, 2.754, 24.63], [6.668, 2.752, 24.685], [2.568, 1.0, 24.265], [6.349, 1.002, 22.866], [4.897, 2.642, 20.944], [7.816, 4.502, 24.259], [3.363, 4.604, 20.616], [1.42, 9.748, 24.69], [10.483, 2.752, 23.161], [9.072, 1.008, 22.674], [1.036, 4.416, 15.315], [0.924, 10.077, 19.013], [10.316, 9.787, 20.941], [10.057, 1.197, 18.766], [2.221, 9.48, 17.565], [2.569, 7.999, 24.267], [6.445, 3.925, 17.242], [3.185, 5.133, 17.412], [5.231, 6.252, 23.157], [6.345, 4.502, 22.868], [7.816, 8.001, 24.259], [2.742, 3.785, 16.14], [3.435, 1.115, 20.544], [3.822, 1.002, 22.68], [4.13, 7.868, 18.869], [6.669, 6.252, 24.683], [3.862, 9.754, 24.637], [9.364, 7.976, 20.545], [3.82, 8.006, 22.68], [3.335, 7.937, 20.706], [7.819, 1.002, 24.257], [1.098, 1.001, 22.876], [10.484, 9.75, 23.161], [7.311, 3.474, 20.204], [8.83, 4.712, 20.518], [10.057, 2.915, 21.032], [5.232, 2.752, 23.158], [7.881, 6.574, 19.92], [9.741, 4.212, 18.784], [2.317, 2.855, 20.95], [1.096, 4.502, 22.88], [1.422, 6.249, 24.698], [3.865, 6.252, 24.634], [2.406, 9.737, 20.426], [6.67, 9.753, 24.685], [4.499, 4.464, 18.94], [5.025, 9.438, 20.965], [9.067, 4.508, 22.675], [3.818, 4.506, 22.677], [9.11, 6.251, 24.639], [10.249, 8.333, 18.738], [1.097, 7.996, 22.878], [6.232, 7.959, 19.908], [5.231, 9.753, 23.162], [5.792, 2.843, 19.061], [7.722, 9.144, 20.547], [6.347, 8.003, 22.868], [0.326, 7.498, 11.824], [0.327, 2.33, 16.07], [8.654, 2.298, 14.775], [6.298, 8.992, 18.241], [8.511, 4.529, 13.476], [10.333, 0.452, 14.463], [9.593, 6.866, 17.016], [6.752, 4.918, 14.962], [0.854, 5.854, 13.908], [7.338, 6.273, 16.992], [4.908, 5.796, 16.478], [8.632, 2.775, 17.193], [8.32, 0.896, 20.412], [2.33, 8.503, 15.44], [4.453, 9.516, 15.935], [5.993, 10.12, 13.937], [10.156, 1.962, 14.72], [10.319, 8.52, 15.397], [7.937, 9.809, 15.189], [4.597, 1.036, 18.856], [0.303, 2.993, 13.766], [6.356, 5.265, 16.4]]}, "structure_after_r2SCAN": {"cell_angstrom": [10.5, 10.5, 30.0], "elements": "O O O O O Si Si O O O O O O O Si O O Si O O O Si Si Si Si O O Si O O O Si O Si O O O O O O O Si O O O Si O Si O O Si Si O O Si O Si O O Si Si O O O Si O Si O O Si O Si O O O O Hf Hf O Hf Hf O O O O O O O O Hf O O Hf Hf O Hf O Hf Hf O O O Hf O Hf Hf O Hf O Hf O O O O Hf O Hf Hf O Hf O Hf O Hf O O O O O O O O O O O O O O O Hf Hf Hf O O O O O O La O La O O O O La La La O La P O O O O P", "tags": "0001000011000001111000010111010011111001001001101011111011010011100111102112122122111112222121222111112112221121221212221112111222121122212121121111111111111111111111", "positions_angstrom": [[8.595, 2.858, 5.302], [7.49, 2.323, 7.612], [4.572, 2.184, 7.897], [9.496, 5.163, 15.929], [8.938, 7.068, 8.554], [7.246, 3.088, 6.203], [4.482, 1.883, 6.307], [7.182, 4.684, 6.486], [7.234, 3.425, 12.218], [4.939, 0.092, 9.42], [0.291, 10.341, 7.967], [3.583, 8.041, 5.85], [9.866, 8.601, 6.26], [5.073, 6.066, 6.414], [10.054, 2.414, 5.904], [0.116, 4.847, 11.688], [2.468, 6.355, 11.929], [4.91, 1.707, 9.401], [3.683, 2.291, 10.293], [5.875, 2.416, 5.623], [7.478, 7.368, 6.452], [3.532, 6.531, 6.454], [8.811, 2.454, 8.534], [5.503, 7.683, 11.274], [6.568, 6.095, 6.989], [9.208, 3.679, 9.536], [2.737, 9.956, 10.688], [3.624, 2.452, 11.9], [2.935, 6.519, 7.975], [3.415, 4.956, 9.983], [10.207, 0.818, 5.566], [3.209, 9.513, 6.438], [3.504, 4.002, 12.367], [10.123, 9.006, 11.847], [0.759, 10.021, 12.342], [2.418, 1.519, 12.403], [8.979, 1.138, 9.438], [2.65, 5.409, 5.64], [6.499, 6.269, 8.61], [6.264, 2.177, 10.166], [4.184, 0.282, 6.062], [2.167, 3.931, 6.182], [0.779, 5.566, 9.409], [8.343, 9.506, 8.079], [10.048, 2.59, 7.514], [7.723, 6.724, 9.603], [5.024, 1.901, 12.518], [9.527, 10.202, 8.976], [8.602, 5.781, 10.589], [0.786, 3.398, 5.478], [3.684, 5.372, 11.517], [2.322, 10.385, 12.213], [9.76, 9.335, 10.311], [4.46, 8.109, 10.084], [0.913, 6.157, 12.312], [2.064, 4.099, 7.816], [3.784, 9.47, 9.54], [3.07, 9.726, 13.465], [1.741, 9.798, 5.842], [9.968, 4.942, 10.18], [8.673, 8.107, 7.284], [3.147, 9.31, 8.04], [7.011, 7.729, 10.625], [5.495, 8.511, 12.605], [9.095, 9.755, 14.527], [3.262, 2.797, 5.777], [2.335, 5.307, 8.887], [5.11, 6.105, 11.633], [7.208, 0.709, 12.386], [6.571, 2.018, 11.798], [9.013, 9.112, 13.016], [0.245, 10.005, 6.376], [3.445, 3.426, 24.73], [1.634, 1.99, 19.17], [1.68, 5.09, 18.946], [1.004, 3.425, 24.791], [0.474, 3.585, 19.579], [2.153, 5.175, 24.365], [8.653, 8.674, 22.776], [4.095, 10.311, 17.989], [10.064, 6.924, 23.266], [8.694, 10.43, 24.726], [4.596, 7.114, 21.107], [9.774, 6.88, 21.181], [1.439, 6.687, 16.509], [6.826, 2.155, 18.52], [1.947, 6.934, 20.854], [8.693, 3.429, 24.729], [6.252, 3.427, 24.784], [2.152, 1.674, 24.364], [5.933, 1.677, 22.965], [4.523, 3.313, 21.039], [7.399, 5.176, 24.358], [3.036, 5.319, 20.684], [1.003, 10.423, 24.789], [10.066, 3.426, 23.26], [8.656, 1.683, 22.773], [0.789, 4.634, 15.352], [0.54, 10.733, 19.088], [9.924, 10.45, 21.023], [9.686, 1.893, 18.86], [1.846, 10.114, 17.65], [2.152, 8.673, 24.366], [6.162, 4.468, 17.338], [2.926, 5.66, 17.412], [4.814, 6.927, 23.256], [5.929, 5.177, 22.967], [7.4, 8.676, 24.358], [2.481, 4.181, 16.29], [3.047, 1.807, 20.641], [3.405, 1.677, 22.779], [3.75, 8.527, 18.991], [6.253, 6.927, 24.782], [3.446, 10.429, 24.736], [8.956, 8.648, 20.625], [3.404, 8.681, 22.779], [2.923, 8.609, 20.808], [7.402, 1.677, 24.356], [0.681, 1.676, 22.975], [10.068, 10.424, 23.26], [6.975, 4.074, 20.305], [8.444, 5.376, 20.612], [9.694, 3.613, 21.122], [4.815, 3.426, 23.257], [7.471, 7.221, 20.025], [9.384, 4.929, 18.853], [1.957, 3.569, 21.037], [0.679, 5.177, 22.979], [1.005, 6.924, 24.797], [3.448, 6.927, 24.733], [2.016, 10.407, 20.495], [6.253, 10.427, 24.784], [4.195, 5.117, 19.01], [4.614, 10.099, 21.08], [8.65, 5.182, 22.774], [3.401, 5.18, 22.776], [8.694, 6.926, 24.738], [9.875, 8.969, 18.828], [0.681, 8.671, 22.977], [5.833, 8.626, 20.019], [4.814, 10.427, 23.261], [5.448, 3.472, 19.153], [7.32, 9.811, 20.652], [5.93, 8.678, 22.967], [0.127, 7.468, 11.833], [0.023, 2.559, 16.113], [8.313, 2.606, 14.906], [5.9, 9.652, 18.363], [8.216, 4.79, 13.487], [9.965, 0.744, 14.418], [9.474, 7.212, 17.198], [6.528, 5.294, 15.011], [0.811, 5.942, 13.886], [7.159, 6.746, 16.95], [4.681, 6.299, 16.462], [8.333, 3.28, 17.285], [7.965, 1.566, 20.513], [2.047, 9.07, 15.528], [4.113, 10.057, 16.068], [5.686, 10.242, 13.968], [9.797, 2.23, 14.783], [10.099, 8.843, 15.441], [7.661, 9.94, 15.146], [4.21, 1.704, 18.96], [-0.055, 3.262, 13.828], [6.127, 5.756, 16.42]]}, "run_times": ["melt and quench of 2 cells with the learned potential PET-MAD, 64 runs (166 atoms): 2,518 to 6,995 s each on 4 vCPUs (AMD EPYC, Intel Xeon).", "r²SCAN relaxation, 128 runs (166 atoms): 120 to 967 s each on 16 vCPUs (AMD EPYC, Intel Xeon).", "HSE06 single point, 4 runs (166 atoms): 465 to 1,938 s each on 16 vCPUs (AMD EPYC, Intel Xeon)."]}